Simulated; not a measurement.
{"formula": "K2SeBr4", "space_group": "I4/mmm", "property": "relaxed structure and formation energy", "method": {"name": "r²SCAN+rVV10", "program": "dft"}, "notes": ["A learned potential took the relaxation's first steps, and DFT finished it. No distortion of lower symmetry was looked for, except any that an order of spins or orbitals brings, so the crystal may be unstable against one.", "The hull is built from a list of measured and predicted phases of these elements, in the same method. Most of those were relaxed by a learned potential and then loosely by DFT, which in a few left the potential's cell as it was.", "The formation energy is relative to bcc K, trigonal Se and solid Br₂.", "Our list of phases has no other structure of this formula, so none was compared.", "The gap of a halide in r²SCAN+rVV10 is typically 25 to 35% too narrow, by our tests."], "values": {"formation_energy_eV_per_atom": -1.186, "energy_above_hull_meV_per_atom": 33, "cohesive_energy_eV_per_atom": 2.68, "band_gap_eV": 1.96, "gap_is_direct": false, "least_direct_gap_eV": 2.05, "density_g_per_cm3": 3.4, "volume_Å3_per_atom": 33.3, "magnetic_order": "none", "dimensions_of_bonding": 3, "is_polar": false, "nearest_neighbours_Å": {"Se–Br": 2.61, "K–Br": 3.37}, "neighbours": {"K": "8 Br at 3.37 Å [KBr₈ cube]", "Se": "4 Br at 2.61 Å [SeBr₄ square]", "Br": "1 Se at 2.61 Å and 4 K at 3.37 Å"}, "lowest_mixture_of_other_formulas": [{"formula": "K2SeBr6", "space_group": "P2_1/c", "share_of_atoms": 0.643, "formation_energy_eV_per_atom": -1.016, "structure_is_by_analogy": true}, {"formula": "KBr", "space_group": "Fm-3m", "share_of_atoms": 0.286, "formation_energy_eV_per_atom": -1.979, "structure_is_from": "the Materials Project"}, {"formula": "Se", "share_of_atoms": 0.071}], "energy_above_that_mixture_meV_per_atom": 33}, "structure": {"cell": {"a": 7.454, "c": 8.391}, "sites": [["K", "4d", 0, 0.5, 0.25], ["Se", "2a", 0, 0, 0], ["Br", "8h", 0.2476, 0.2476, 0]], "relaxed_in": "r²SCAN+rVV10", "before_relaxation": {"source": "a calculated one from the Alexandria database", "space_group": "I4/mmm", "cell": {"a": 7.644, "c": 8.833}, "sites": [["K", "4d", 0, 0.5, 0.25], ["Se", "2a", 0, 0, 0], ["Br", "8h", 0.2431, 0.2431, 0]]}}, "notes_on_the_results": {"notes": ["The relaxed crystal is itself among the listed phases, one from Alexandria.", "No moments survive from a start with parallel spins.", "The band gap is indirect, from the zone-boundary point k = (0.5, 0.5, 0.5) to a point near k = (0.51, 0, 0.01). The least direct gap lies at a point near k = (0.51, 0, 0.01). Here k is in the reciprocal axes of the conventional cell."], "on_the_method": {"known_error": "On compounds with a large volume per atom in our tests, it missed measured formation enthalpies by 0.06 eV per atom and volumes by 1.7% on average. Its competing phases and elements may have used any of our builds. Put on one zero, their energies agreed within 0.13 meV per atom in nine of ten, but about one magnetic run in fifty ended in another state."}}, "run_times": {"relaxation_and_ground_state": ["The learned potential PET-MAD, first guess at the structure, which DFT may not use (7 atoms): 14 s on 4 vCPUs (AMD EPYC).", "r²SCAN+rVV10 single point, 2 runs (7 atoms): 5 s (192 k-points) and 6 s (45 k-points, spin-polarised) on 4 vCPUs (AMD EPYC).", "r²SCAN+rVV10 relaxation (7 atoms, 45 k-points, 5 steps): 5 s on 4 vCPUs (AMD EPYC).", "r²SCAN+rVV10 single point with band energies, 3 runs (7 atoms, 45 k-points): from 6 s (bands at 15 k-points) to 7 s (bands at 28 k-points) on 4 vCPUs, summing to 20 s.", "Together these used 3.3 vCPU-minutes."]}}